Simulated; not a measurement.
{"formula": "SrSn6Bi2", "space_group": "C2/m", "property": "optical response and colour of a metal", "method": {"name": "r²SCAN+rVV10", "program": "dft", "known_error": "In our tests on 21 metals, its reflectance near 633 nm missed the measured one by 4 percentage points in the median, but by 19 to 28 in copper, TiN and AuAl₂, and in an earlier test by 38 in VN."}, "notes": ["The spectrum is that of independent particles, without local fields or spin–orbit coupling. The free electrons' damping isn't calculated, but taken as 0.1 eV. The transitions between bands are smeared by 0.1 eV, and their lifetimes, which would smooth peaks and dips, are left out.", "A reflectance is a flat surface's at normal incidence, and the colour is that of its mirror reflection in daylight. They and ε are means over polarisations. The film is free-standing and has that mean ε, and the sunlight is AM1.5G. The sphere is far smaller than the wavelength, and a value for a range is a mean over photon energy.", "The lowest plasmon is taken as the first energy at which ε₁ rises through zero with an ε₂ under 2, or under 5 if that zero is sharp. The strongest peak of energy loss can lie far higher. Over 8 eV ε₁ often grazes zero, so the plasmon can be many eV wide, and another zero could have counted. Its energy hasn't been tested against measurement."], "values": {"unscreened_plasma_energy_of_free_electrons_eV": 3.86, "least_unscreened_plasma_energy_over_polarisations_eV": 2.44, "polarisation_of_plasmon_and_onset": "in the direction in which the crystal conducts best", "lowest_plasmon_eV": 13.13, "interband_onset_eV": null, "reflectance_percent": {"450 nm": 68, "550 nm": 67, "633 nm": 69, "650 nm": 69}, "permittivity_at_633_nm": {"ε1": -11, "ε2": 31}, "interband_ε2": {"0.5 eV": 67, "0.75 eV": 62, "1 eV": 60, "1.25 eV": 50, "1.5 eV": 43, "2 eV": 30, "3 eV": 14, "5 eV": 5.1}, "plasmonic_quality_−ε1/ε2_at_633_nm": 0.35, "colour_CIELAB": {"L*": 86, "a*": 1, "b*": 0, "C*": 1}, "sunlight_absorbed_by_an_opaque_piece_percent": 31, "daylight_through_a_10_nm_film_percent": 15, "width_of_hyperbolic_range_eV": 0.0, "absorption_of_a_small_sphere_in_water_um2_per_um3": {"400 to 700 nm": 11, "700 to 1350 nm": 2.8}, "mean_interband_ε2_from_800_to_2500_nm": 57}, "structure": {"cell": {"a": 8, "b": 10.664, "c": 6.639, "beta": 104.97}, "sites": [["Sr", "2a", 0, 0, 0], ["Sn", "4h", 0, 0.138, 0.5], ["Sn", "8j", 0.1681, 0.281, 0.2059], ["Bi", "4i", 0.447, 0, 0.2646]], "relaxed_in": "r²SCAN+rVV10", "starting_structure": "a calculated one from the Alexandria database"}, "ground_state": {"method": "r²SCAN+rVV10", "program": "dft", "energy_above_hull_meV_per_atom": 74, "magnetic_order": "none"}, "notes_on_the_results": {"notes": ["The free electrons' plasma energy is 3.86 eV (4.7 at 40° from a, 4.1 at 25° from c and 2.4 along b). The plasmon is given for light polarised in the direction in which the crystal conducts best. With the transitions between bands, the lowest plasmon lies at 13.13 eV, where that polarisation's ε₁ rises through zero and ε₂, with the free electrons' part, is 0.30.", "For light polarised in the direction in which the crystal conducts best, the ε₂ of the transitions between bands is already over 1 at 0.3 eV, the lowest energy that is looked at, so no onset is given. A clear window, in which it stays under 1 just above the plasmon, is looked for only where the plasmon lies under 5 eV.", "At 633 nm, by axis, ε is −21 + 24i perpendicular to the bc plane, −12 + 32i along c and −0.50 + 39i along b. Depending on the polarisation, the reflectance runs from 64 to 75%, a contrast of 11 points.", "The absorption of a small sphere of it in water has no strong, clear peak between 0.5 and 5 eV, but rises to 88 μm² per μm³ by 5 eV. The sphere's plasmon needs ε₁ near −3.5 and a small ε₂.", "From 0.3 eV, the lowest energy that is looked at, to 1.94 eV, ε₁ is negative for one polarisation and positive for another. But to count as hyperbolic it has to be larger in size than ε₂ in both, and no such range is 0.05 eV wide. Within that stretch it comes nearest at 0.43 eV, where ε is −59 + 105i at 45° from c and 25 + 45i along b."]}, "run_times": {"this_property": ["r²SCAN+rVV10 single point with independent-particle optics (9 atoms, 240 k-points, 60-point k-mesh for the optics, 142 bands, k·p interpolation between the k-points): 46 s on 16 vCPUs (Intel Xeon)."]}}